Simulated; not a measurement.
{"formula": "CsAsF6", "space_group": "R-3", "property": "elastic stiffness", "method": {"name": "r²SCAN, from the stresses under strains of about 1% with the atoms relaxed, at 0 K", "program": "dft", "known_error": "In our tests of r²SCAN on semiconductors and insulators without moments, the bulk modulus was typically 6% from the measured one (167 crystals), and the shear modulus 4%, mostly too high (57)."}, "notes": ["The constants are the independent ones, in Voigt's notation, with x along a and y in the plane of a and b.", "The first three moduli are a polycrystal's, as Hill's means of Reuss's and Voigt's bounds, and they give the sound speeds and the Debye temperature. The hydrostatic bulk modulus is a single crystal's, in the limit of zero pressure. The minimum conductivity is Cahill's estimate of what vibrations alone would carry in the same solid fully disordered, at high temperature, and isn't the crystal's.", "An elastically stable crystal can still have unstable vibrations.", "The remaining notes are on the crystal's structure and ground state.", "The gap of a halide in r²SCAN is typically 25 to 35% too narrow, by our tests."], "caution": "Some of these results are doubtful; see the notes after them.", "structure": {"cell": {"a": 7.707, "c": 7.913}, "sites": [["Cs", "3a", 0, 0, 0], ["As", "3b", 0, 0, 0.5], ["F", "18f", 0.0512, 0.204, 0.6279]], "relaxed_in": "r²SCAN", "starting_structure": "a calculated one from the Materials Project"}, "values": {"bulk_modulus_GPa": 15.2, "shear_modulus_GPa": 6.4, "young_modulus_GPa": 16.9, "poisson_ratio": 0.31, "elastically_stable": true, "elastic_constants_GPa": {"C11": 29.9, "C12": 8.9, "C13": 5.7, "C33": 36.6, "C44": 2.6, "C14": 0.6, "C15": -0.7}, "density_g_per_cm3": 3.94, "hydrostatic_bulk_modulus_GPa": 15.2, "bulk_modulus_bounds_GPa": [15.2, 15.2], "shear_modulus_bounds_GPa": [4.6, 8.2], "universal_anisotropy_index": 3.8, "bulk_over_shear_modulus": 2.36, "young_moduli_along_x_y_z_GPa": [26.3, 26.3, 34.9], "linear_compressibilities_along_x_y_z_per_TPa": [22.8, 22.8, 20.2], "longitudinal_sound_speed_km_per_s": 2.46, "transverse_sound_speed_km_per_s": 1.28, "mean_sound_speed_km_per_s": 1.43, "debye_temperature_K": 166, "minimum_lattice_thermal_conductivity_W_per_m_K": 0.42}, "ground_state": {"method": "r²SCAN", "program": "dft", "energy_above_hull_meV_per_atom": 0, "magnetic_order": "none"}, "notes_on_the_results": {"notes": ["The crystal is so anisotropic that its polycrystal's shear modulus, and what follows from that, is only a rough guide."]}, "run_times": {"this_property": ["r²SCAN relaxation in a fixed cell for the elastic constants, 4 runs (8 atoms, 162 k-points): from 9 s (3 steps) to 16 s (5 steps) on 16 vCPUs (AMD EPYC), summing to 48 s.", "r²SCAN relaxation in a fixed cell for the elastic constants (8 atoms, 162 k-points, 1 step): 9 s on 4 vCPUs (AMD EPYC).", "Together these used 13 vCPU-minutes."]}}